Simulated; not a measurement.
{"formula": "Cu2BeSnTe4", "space_group": "I-4", "property": "second-order optical susceptibility", "method": {"name": "r²SCAN perturbation theory to third order, for the electrons at low frequency with the ions held, on the structure from r²SCAN+rVV10", "program": "The DFT code, with our own scripts for the figures over directions", "known_error": "The error of these figures isn't known, since our tests against measurement counted no such run."}, "notes": ["The response has local fields but no excitons, and keeps r²SCAN's own gap, which is about 0.3 eV on its k-mesh, though a mesh can miss the band edges.", "Copper's filled 3d levels lie too high in r²SCAN, which often makes the gap far too narrow, so the electrons' response may be several times too large.", "If spin–orbit coupling, which this response leaves out, makes the real gap narrower than r²SCAN's is without it, the electrons' response is probably larger, and if it closes or inverts the gap these values don't hold.", "The remaining notes are on the crystal's structure and ground state.", "The ground state's two gaps alone don't show whether spin–orbit coupling has inverted the bands.", "r²SCAN+rVV10 puts Cu's and Ag's filled d levels too high, so such a compound's gap is typically 0.6 to 1.1 eV too narrow, and can close.", "With spin–orbit coupling a gap in r²SCAN+rVV10 is usually too narrow, unless the bands are inverted, so it needn't be nearer the real one than the gap without."], "caution": "Some of these results are doubtful; see the notes after them.", "values": {"powder_d_pm_per_V": null, "largest_d_with_pump_and_harmonic_polarised_alike_pm_per_V": null}, "structure": {"cell": {"a": 5.992, "c": 11.874}, "sites": [["Cu", "2a", 0, 0, 0], ["Cu", "2c", 0, 0.5, 0.25], ["Be", "2b", 0, 0, 0.5], ["Sn", "2d", 0, 0.5, 0.75], ["Te", "8g", 0.2251, 0.259, 0.3866]], "relaxed_in": "r²SCAN+rVV10", "starting_structure": "a calculated one, made by putting other elements into a structure from the Materials Project or the Crystallography Open Database and relaxing it with the learned potential PET-OMat"}, "ground_state": {"method": "r²SCAN+rVV10", "program": "dft", "energy_above_hull_meV_per_atom": 15, "magnetic_order": "none"}, "notes_on_the_results": {"notes": ["This run failed a check, so its figures are only in these notes, as calculated, and aren't given as values. In r²SCAN+rVV10 the gap is only 0.26 eV, under our limit of 0.3 eV, below which a response of third order may be far off. In r²SCAN+rVV10 the least direct gap is only 0.48 eV, under our limit of 0.7 eV, below which a response of third order depends strongly on the gap, and may not be converged.", "d = χ⁽²⁾/2 in pm/V, with x, y and z along a, b and c: d₁₄ = −365, d₃₁ = +130, and symmetry gives the rest.", "Kurtz and Perry's root mean square over orientations, as for a powder, is 328 pm/V. With the pump and its harmonic polarised alike, d reaches 448 pm/V, at θ = 55° from z and φ = −35° from x.", "The electrons' refractive index at low frequency is 3.640 for light polarised across c and 3.608 along it. Miller's ratio, the powder's d over the cube of the mean susceptibility of 12.2, is 0.182 pm/V. The run bounds its own numerical error at 0.26 pm/V in an entry of d."]}, "run_times": {"this_property": ["r²SCAN DFPT Raman tensors and χ⁽²⁾ with their ground state (8 atoms, 4×4×4 k-mesh, 7×7×7 k-mesh for the density and further k-points of its own for the field's response): 40 min on 16 vCPUs (Intel Xeon)."]}}